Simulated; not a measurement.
{"about": "The threshold displacement energy is the least kinetic energy that one atom of a crystal has to be given for a defect to be left behind. It decides which ions and electrons damage the crystal in plasma etching, ion implantation and electron microscopy, and it depends strongly on the direction of the kick.", "case": "N, bonded to 4 Ga, in GaN (wurtzite structure), kicked in one direction (random direction 5, along [−0.79 −0.21 1 −0.34], 40° from pointing at a bonded neighbour)", "series": ["Displacing N, bonded to 4 Ga, in GaN (wurtzite structure), as the kick's direction (indexed in hexagonal axes) changes", "Displacing an atom X, bonded to 4 A, in crystals AX of the wurtzite structure, with the kick's direction fixed (random direction 5, along [−0.79 −0.21 1 −0.34], 40° from pointing at a bonded neighbour), as the crystal changes"], "method": "Born–Oppenheimer molecular dynamics in r²SCAN, in VASP (plane waves to 400 eV, the PAW files Ga_d_GW, N_GW_new, the Γ point alone, no spin, and Gaussian smearing of 0.1 eV), in a cell of 192 atoms at the lattice constants of r²SCAN. One atom of the relaxed crystal is given the kick, and our own velocity Verlet integrator moves the atoms on VASP's forces. Friction on the half of the atoms that lie farthest from the kick stands in for the rest of the crystal. A trajectory ends once every atom is back on a site of its own element, though not necessarily its first one, or once the damage has stopped changing. What is left is then relaxed, and counts as damage if an atom is still out of place and the cell lies over 0.5 eV above the perfect one. The kick is raised in strides of 20%, or more while no atom gets far, and the first stride that leaves damage is halved. Where an atom first went over 1.8 bonds and came back, at under two thirds of the threshold, the kicks 9.5% on either side are tried too.", "limits": "The nuclei are classical and start at rest, with no thermal or zero-point motion, which would blur the threshold. The electrons stay in their lowest state without spin, so excited states and doping play no part. The cell as a whole is neutral, though a vacancy and an interstitial in it can take opposite charges. Damage counts as lasting if it's still there at the end, however small the barrier to its healing, so much of it may not survive at room temperature. A stronger kick doesn't always leave more damage, and a narrow window of damage can be missed between the kicks that were tried, or below them.", "tests_of_the_method": "The cell's size, the friction and the rules for ending a trajectory were tested without DFT, on 180 thresholds in eight classical models of Si, diamond, SiC, GaN, CdTe, quartz and MgO, against longer runs in cells of about 4,000 atoms with no friction, and with the damage relaxed in both. Of the thresholds for any damage, 60% were the same and 86% within 20%, but 8% differed by over a factor of 1.5, and those for a vacancy and an interstitial did about as well. In the same models a search in steps of 9.5% found a lower window of damage in a tenth of the cases, a median 30% lower. The PAW files' errors at short range are from two free atoms' energy in r²SCAN, in VASP at 400 eV, less that with all electrons, in PySCF. Of 24 relaxed vacancy–interstitial pairs that were drawn at random (in Al2O3, AlN, GaAs, Ge, MgO, Si3N4, SiC, SiGe, SiO2), and run for 0.5 ps at about 250 K, 24 lasted. ", "lab_check": "In tetrahedral semiconductors this method passed its check against measurements. It sets r²SCAN's least threshold for a vacancy and an interstitial, over 10 to 16 directions, against one study's least threshold for each atom, as measured by irradiation with electrons: Si in Si, 10.4 against 12.9 eV (−19%, Loferski and Rappaport, Phys. Rev. 111, 432 (1958)); Ge in Ge, 9.52 against 14.5 eV (−34%, Loferski and Rappaport, Phys. Rev. 111, 432 (1958)); C in diamond, 31.1 against 35 eV (−11%, Phys. Rev. B 14, 3690 (1976)); C in SiC (3C), 18 against 21 eV (−14%, Limoge, C. R. Physique 9, 370 (2008)); As in GaAs, 10.4 against 10 eV (+4%, Barry et al., IEEE Trans. Nucl. Sci. 37, 1726 (1990)); P in InP, 10.4 against 8 eV (+30%, Massarani and Bourgoin, Phys. Rev. B 34, 2470 (1986)); Ga in GaN, 23.7 against 19 eV (+25%, IEEE Trans. Nucl. Sci. (2002)). The median error is 19%, against a pass mark of 25%. Of the 13 pairs whose measured values differ by a factor of 1.5 or more, 11 are in the right order, against a mark of 80%, and the error in their log ratios is 32% of those ratios' size, against a mark of 50%. Our rule for an empty site was changed after InP's first results had been seen. That is 7 of the 14 atoms that were planned, and the rest were left out for their cost and their little use in chips. Indium in InP wasn't among them, as its two measurements disagree (3 to 4 eV, and 6.7), but our 10.4 eV is at least 55% over both, and with 6.7 the pairs' order would just miss its mark. Our damage may be among any element and has to last only a picosecond or less, whereas a measurement is put down to one element, and sees only defects that last far longer.", "crystal_in_r²SCAN": {"name": "GaN (wurtzite structure)", "axes_in_which_directions_are_indexed_Å": {"a": [3.188, 0.0, 0.0], "b": [-1.594, 2.761, 0.0], "c": [0.0, 0.0, 5.192]}, "volume_per_atom_Å³": 11.42, "masses_Da": {"Ga": 69.72, "N": 14.01}, "shortest_distance_between_the_supercell's_images_Å": 14.1, "the_struck_atom's_bonds_Å": {"Ga": [1.95, 1.95, 1.95, 1.96]}, "the_struck_atom's_Bader_charge": -1.6, "mean_Bader_charges": {"Ga": 1.6, "N": -1.6}}, "direction": {"name": "random direction 5, along [−0.79 −0.21 1 −0.34], 40° from pointing at a bonded neighbour", "unit_vector": [-0.708, -0.626, -0.326], "atoms_near_its_line": [{"element": "Ga", "ahead_Å": 0.64, "aside_Å": 1.85}, {"element": "Ga", "ahead_Å": 1.5, "aside_Å": 1.25}, {"element": "N", "ahead_Å": 2.55, "aside_Å": 1.9}, {"element": "N", "ahead_Å": 2.86, "aside_Å": 1.41}, {"element": "Ga", "ahead_Å": 3.49, "aside_Å": 1.33}]}, "threshold_displacement_energy_in_r²SCAN": {"for_any_lasting_damage": {"eV": 41.0, "between_eV": [39.1, 42.8]}, "for_a_vacancy_and_an_interstitial": {"eV": 41.0, "between_eV": [39.1, 42.8]}, "about": "Each is the middle of the two kicks that it lies between. The second needs an empty site: one that is left over when as many sites as possible are each given an atom of their own, within 0.8 of their shortest bond, or 0.65 for an atom of another element that has a nearer site. The second is usually sought up to three times the first, or 153 eV. The first also counts switched bonds and swapped atoms, if they cost over 0.5 eV. Either counts damage among any of the crystal's elements, and not only the struck one."}, "kicks_tried_in_r²SCAN": [{"kick_eV": 11.9, "outcome": "no damage: the crystal healed", "farthest_move_of_the_struck_atom_Å": 1.8, "most_kinetic_energy_of_another_atom_eV": 1.4, "fs": 201, "steps": 116, "drift_in_energy_as_percent_of_the_kick": 2.9}, {"kick_eV": 14.3, "outcome": "no damage: the crystal healed", "farthest_move_of_the_struck_atom_Å": 2.28, "most_kinetic_energy_of_another_atom_eV": 2.3, "fs": 185, "steps": 86, "drift_in_energy_as_percent_of_the_kick": 1.8}, {"kick_eV": 17.2, "outcome": "no damage: the crystal healed", "farthest_move_of_the_struck_atom_Å": 3.48, "most_kinetic_energy_of_another_atom_eV": 1.6, "fs": 191, "steps": 94, "drift_in_energy_as_percent_of_the_kick": 1.1}, {"kick_eV": 18.8, "outcome": "no damage: the crystal healed", "farthest_move_of_the_struck_atom_Å": 3.57, "most_kinetic_energy_of_another_atom_eV": 1.8, "fs": 308, "steps": 137, "drift_in_energy_as_percent_of_the_kick": -0.9}, {"kick_eV": 20.6, "outcome": "no damage: the crystal healed", "farthest_move_of_the_struck_atom_Å": 3.62, "most_kinetic_energy_of_another_atom_eV": 2.3, "fs": 168, "steps": 90, "drift_in_energy_as_percent_of_the_kick": 0.7}, {"kick_eV": 22.6, "outcome": "no damage: the crystal healed", "farthest_move_of_the_struck_atom_Å": 3.66, "most_kinetic_energy_of_another_atom_eV": 2.7, "fs": 155, "steps": 98, "drift_in_energy_as_percent_of_the_kick": -0.4}, {"kick_eV": 24.8, "outcome": "no damage: the crystal healed, after 2 N atoms had changed places", "farthest_move_of_the_struck_atom_Å": 3.77, "most_kinetic_energy_of_another_atom_eV": 3.8, "fs": 583, "steps": 245, "drift_in_energy_as_percent_of_the_kick": 0.0}, {"kick_eV": 29.7, "outcome": "no damage: the crystal healed, after 2 N atoms had changed places", "farthest_move_of_the_struck_atom_Å": 4.29, "most_kinetic_energy_of_another_atom_eV": 6.8, "fs": 221, "steps": 144, "drift_in_energy_as_percent_of_the_kick": 0.4}, {"kick_eV": 35.7, "outcome": "no damage: the crystal healed, after 2 N atoms had changed places", "farthest_move_of_the_struck_atom_Å": 4.47, "most_kinetic_energy_of_another_atom_eV": 11.6, "fs": 302, "steps": 186, "drift_in_energy_as_percent_of_the_kick": -0.2}, {"kick_eV": 39.1, "outcome": "no damage: the crystal healed, after 3 N atoms had changed places", "farthest_move_of_the_struck_atom_Å": 3.31, "most_kinetic_energy_of_another_atom_eV": 12.8, "fs": 272, "steps": 159, "drift_in_energy_as_percent_of_the_kick": -0.7}, {"kick_eV": 42.8, "outcome": "damage (empty sites: 1 N; atoms between sites or sharing one: 2 N)", "farthest_move_of_the_struck_atom_Å": 4.08, "most_kinetic_energy_of_another_atom_eV": 11.7, "stored_energy_eV": 8.05, "fs": 490, "steps": 216, "drift_in_energy_as_percent_of_the_kick": -0.4}], "course_of_the_weakest_damaging_kick_in_r²SCAN": {"kick_eV": 42.8, "columns": ["fs", "the struck atom's distance from its site, Å", "its kinetic energy, eV", "the cell's potential energy, eV"], "rows": [[2.32, 0.56, 39.53, 3.27], [3.73, 0.88, 34.71, 8.02], [5.2, 1.18, 30.64, 11.71], [7.88, 1.71, 29.74, 11.46], [11.75, 2.45, 25.25, 15.09], [17.07, 2.96, 12.49, 17.08], [25.83, 3.09, 0.84, 19.59], [39.42, 2.84, 2.71, 22.09], [58.09, 3.51, 2.0, 27.42], [87.38, 3.88, 0.9, 30.35], [129.49, 3.75, 0.51, 28.83], [195.67, 2.9, 2.07, 22.4], [293.73, 3.23, 1.05, 20.96], [440.4, 2.93, 0.09, 18.41]], "highest_potential_energy": {"eV": 32.46, "as_percent_of_the_kick": 76, "fs": 104.8, "the_struck_atom's_distance_from_its_site_Å": 3.35}, "most_kinetic_energy_of_another_atom": {"element": "N", "eV": 11.71, "fs": 22.3}, "closest_approaches_Å": {"Ga–Ga": 2.17, "Ga–N": 1.18, "N–N": 1.08}, "error_of_the_PAW_files_for_two_free_atoms_that_close_as_percent_of_the_kick": {"Ga–Ga": 0.1, "Ga–N": 1.2, "N–N": 0.5}}, "what_it_leaves_in_r²SCAN": {"kick_eV": 42.8, "the_struck_atom_ends": "on another site of its own element, 3.1 Å from its start", "empty_sites": [{"element": "N", "from_the_struck_atom's_site_Å": 0.0}], "atoms_out_of_place": 2, "those_atoms": [{"atom": "another N (number 79)", "moved_Å": 3.74, "nearest_site": "N", "from_that_site_Å": 0.85, "from_the_nearest_empty_site_or_its_periodic_image_Å": 5.27, "shares_that_site_with_number": 126, "neighbours_Å": [["N", 1.45], ["Ga", 1.84], ["Ga", 1.85], ["Ga", 2.22]]}, {"atom": "another N (number 126)", "moved_Å": 0.64, "nearest_site": "N", "from_that_site_Å": 0.64, "from_the_nearest_empty_site_or_its_periodic_image_Å": 6.63, "shares_that_site_with_number": 79, "neighbours_Å": [["N", 1.45], ["Ga", 1.82], ["Ga", 1.83]]}], "atoms_that_took_a_like_atom's_site": 1, "stored_energy_eV": 8.05, "stored_as_percent_of_the_kick": 19}, "energies_by_method": {"about": "Single points in VASP, without spin, on the r²SCAN structures from the kick of 42.8 eV, each less the perfect cell's energy in the same method. They show how far the methods agree on the energies behind the threshold, and aren't thresholds themselves.", "potential_energy_of_its_highest_frame": {"r²SCAN": {"eV": 32.46}, "PBEsol": {"eV": 29.92, "percent_over_r²SCAN": -7.8}, "RPBE": {"eV": 30.67, "percent_over_r²SCAN": -5.5}, "HSE06": {"eV": 32.91, "percent_over_r²SCAN": 1.4}, "with_other_settings": {"r²SCAN on four k-points": {"eV": 32.75, "percent_over_r²SCAN": 0.9}, "r²SCAN at 900 eV, with the PAW files Ga_d_GW, N_h_GW": {"eV": 32.41, "percent_over_r²SCAN": -0.2}}, "the_methods_agree_on_its_sign": true}, "energy_stored_in_the_relaxed_damage": {"r²SCAN": {"eV": 8.05}, "PBEsol": {"eV": 7.27, "percent_over_r²SCAN": -9.6}, "RPBE": {"eV": 7.57, "percent_over_r²SCAN": -5.9}, "HSE06": {"eV": 7.91, "percent_over_r²SCAN": -1.7}, "with_other_settings": {"r²SCAN on four k-points": {"eV": 8.17, "percent_over_r²SCAN": 1.6}, "r²SCAN at 900 eV, with the PAW files Ga_d_GW, N_h_GW": {"eV": 8.01, "percent_over_r²SCAN": -0.5}}, "the_methods_agree_on_its_sign": true}, "spin": "In r²SCAN, a start from parallel moments on the atoms around the damage finds no lower state with spin."}, "projectiles_from_r²SCAN's_threshold_for_any_damage": {"about": "The least energy with which each could hand a free atom of this element 41.0 eV, in one head-on collision. These aren't a real ion's thresholds: it loses energy on its way in and pushes on several atoms at once, but in a compound can hand on more by way of another element's atom.", "ions_eV": {"H": 164.0, "He": 59.3, "B": 41.7, "F": 42.0, "Ar": 53.3, "As": 77.2, "Xe": 118.0}, "electron_keV": 216.0}, "structures": {"about": "Lengths are in Å, positions are Cartesian, and atoms are counted from 0.", "primitive_cell": {"symbols": ["Ga", "Ga", "N", "N"], "cell": [[3.1878, 0.0, 0.0], [-1.5939, 2.7608, 0.0], [0.0, 0.0, 5.1916]], "positions": [[0.0, 1.8405, 0.0001], [1.5939, 0.9203, 2.5959], [0.0, 1.8405, 1.956], [1.5939, 0.9203, 4.5518]]}, "struck_atom_of_the_primitive_cell": 2, "supercell_in_primitive_vectors": [[3, 3, -2], [-3, -3, -2], [1, 5, 0]], "struck_atom_of_the_supercell": {"number": 2, "starts_at": [-3.188, -3.681, -8.427]}, "supercell_after_the_kick_of_42.8_eV": {"symbols": ["Ga", "Ga", "N", "N", "Ga", "Ga", "N", "N", "Ga", "Ga", "N", "N", "Ga", "Ga", "N", "N", "Ga", "Ga", "N", "N", "Ga", "Ga", "N", "N", "Ga", "Ga", "N", "N", "Ga", "Ga", "N", "N", "Ga", "Ga", "N", "N", "Ga", "Ga", "N", "N", "Ga", "Ga", "N", "N", "Ga", "Ga", "N", "N", "Ga", "Ga", "N", "N", "Ga", "Ga", "N", "N", "Ga", "Ga", "N", "N", "Ga", "Ga", "N", "N", "Ga", "Ga", "N", "N", "Ga", "Ga", "N", "N", "Ga", "Ga", "N", "N", "Ga", "Ga", "N", "N", "Ga", "Ga", "N", "N", "Ga", "Ga", "N", "N", "Ga", "Ga", "N", "N", "Ga", "Ga", "N", "N", "Ga", "Ga", "N", "N", "Ga", "Ga", "N", "N", "Ga", "Ga", "N", "N", "Ga", "Ga", "N", "N", "Ga", "Ga", "N", "N", "Ga", "Ga", "N", "N", "Ga", "Ga", "N", "N", "Ga", "Ga", "N", "N", "Ga", "Ga", "N", "N", "Ga", "Ga", "N", "N", "Ga", "Ga", "N", "N", "Ga", "Ga", "N", "N", "Ga", "Ga", "N", "N", "Ga", "Ga", "N", "N", "Ga", "Ga", "N", "N", "Ga", "Ga", "N", "N", "Ga", "Ga", "N", "N", "Ga", "Ga", "N", "N", "Ga", "Ga", "N", "N", "Ga", "Ga", "N", "N", "Ga", "Ga", "N", "N", "Ga", "Ga", "N", "N", "Ga", "Ga", "N", "N", "Ga", "Ga", "N", "N"], "cell": [[4.7818, 8.2823, -10.3832], [-4.7818, -8.2823, -10.3832], [-4.7818, 13.8038, 0.0]], "positions": [[-3.17, -3.75, -10.3], [-1.62, -4.6, -7.79], [-4.77, -4.61, -10.98], [-1.6, -4.59, -5.84], [-4.79, -0.95, -10.7], [-3.21, -1.76, -7.82], [-4.78, -0.94, -8.54], [-3.19, -1.85, -5.87], [-6.37, 1.85, -10.38], [-4.78, 0.9, -7.83], [-6.37, 1.84, -8.43], [-4.78, 0.91, -5.86], [-7.97, 4.59, -10.37], [-6.37, 3.68, -7.78], [-7.97, 4.59, -8.41], [-6.37, 3.68, -5.83], [-1.63, -0.94, -15.55], [0.01, -1.84, -12.97], [-1.61, -0.95, -13.59], [0.02, -1.85, -11.01], [-1.55, -0.92, -10.35], [0.02, -1.84, -7.77], [-1.57, -0.92, -8.4], [0.01, -1.84, -5.82], [-1.58, -0.92, -5.2], [0.0, -1.85, -2.6], [-1.6, -0.93, -3.24], [0.0, -1.85, -0.64], [-3.19, 1.86, -15.58], [-1.63, 0.91, -12.98], [-3.12, 1.97, -13.64], [-1.6, 0.91, -11.02], [-3.19, 1.85, -10.39], [-1.58, 0.94, -7.78], [-3.18, 1.84, -8.44], [-1.59, 0.92, -5.83], [-3.19, 1.83, -5.2], [-1.6, 0.91, -2.6], [-3.21, 1.8, -3.25], [-1.59, 0.91, -0.64], [-4.77, 4.6, -10.38], [-3.18, 3.68, -7.79], [-4.78, 4.61, -8.42], [-3.19, 3.68, -5.84], [-4.77, 4.61, -5.19], [-3.22, 3.63, -2.6], [-4.79, 4.6, -3.24], [-3.2, 3.65, -0.64], [-6.37, 7.33, -10.37], [-4.77, 6.45, -7.77], [-6.39, 7.36, -8.42], [-4.77, 6.46, -5.82], [0.0, 1.82, -15.56], [1.59, 0.92, -12.98], [-0.01, 1.83, -13.62], [1.59, 0.92, -11.02], [0.0, 1.84, -10.4], [1.6, 0.92, -7.79], [0.0, 1.84, -8.43], [1.59, 0.93, -5.83], [0.0, 1.85, -5.18], [1.58, 0.94, -2.59], [-0.02, 1.84, -3.23], [1.59, 0.91, -0.63], [0.0, 1.82, 0.0], [1.6, 0.9, 2.61], [0.01, 1.83, 1.96], [1.6, 0.91, 4.56], [-1.59, 4.62, -15.59], [0.0, 3.67, -12.99], [-1.56, 4.64, -13.64], [0.0, 3.68, -11.03], [-1.59, 4.61, -10.39], [0.0, 3.68, -7.79], [-1.59, 4.6, -8.44], [0.0, 3.68, -5.83], [-1.6, 4.6, -5.2], [0.0, 3.68, -2.59], [-1.64, 4.51, -3.25], [0.02, 6.92, -2.5], [-3.18, 7.36, -15.59], [-1.58, 6.46, -12.98], [-3.18, 7.37, -13.63], [-1.59, 6.45, -11.03], [-3.19, 7.36, -10.39], [-1.6, 6.44, -7.8], [-3.2, 7.37, -8.43], [-1.6, 6.43, -5.86], [-3.15, 7.37, -5.17], [-1.72, 6.28, -2.48], [-3.18, 7.35, -3.21], [-1.72, 6.37, -0.53], [-4.78, 10.12, -15.56], [-3.18, 9.21, -12.98], [-4.78, 10.12, -13.6], [-3.19, 9.2, -11.03], [-4.78, 10.12, -10.38], [-3.19, 9.2, -7.78], [-4.81, 10.13, -8.42], [-3.18, 9.21, -5.83], [-4.77, 10.12, -5.18], [-3.16, 9.21, -2.59], [-4.78, 10.11, -3.23], [-3.19, 9.2, -0.63], [1.59, 4.6, -15.57], [3.19, 3.69, -12.98], [1.6, 4.6, -13.62], [3.18, 3.68, -11.02], [1.59, 4.6, -10.39], [3.19, 3.69, -7.79], [1.59, 4.6, -8.44], [3.19, 3.68, -5.83], [1.59, 4.6, -5.19], [3.21, 3.63, -2.59], [1.63, 4.5, -3.24], [3.2, 3.64, -0.61], [-0.01, 7.36, -15.59], [1.59, 6.44, -12.98], [0.01, 7.36, -13.64], [1.59, 6.44, -11.02], [0.0, 7.36, -10.38], [1.59, 6.44, -7.8], [0.0, 7.37, -8.43], [1.59, 6.43, -5.85], [0.0, 7.44, -5.32], [1.74, 6.26, -2.46], [-0.04, 7.91, -3.56], [1.7, 6.33, -0.48], [-1.58, 10.12, -15.58], [-0.01, 9.19, -12.98], [-1.59, 10.12, -13.62], [0.0, 9.19, -11.03], [-1.6, 10.13, -10.4], [-0.01, 9.24, -7.84], [-1.62, 10.14, -8.45], [0.0, 9.3, -5.93], [-1.59, 10.15, -5.19], [-0.01, 9.48, -2.63], [-1.67, 10.27, -3.25], [0.0, 9.26, -0.68], [-3.19, 12.87, -15.57], [-1.59, 11.97, -12.98], [-3.19, 12.88, -13.61], [-1.59, 11.97, -11.03], [-3.17, 12.88, -10.38], [-1.58, 11.98, -7.79], [-3.18, 12.89, -8.42], [-1.59, 11.99, -5.84], [-3.18, 12.9, -5.19], [-1.62, 12.05, -2.58], [-3.22, 12.93, -3.23], [-1.6, 11.98, -0.63], [3.19, 7.35, -10.38], [4.78, 6.44, -7.77], [3.19, 7.36, -8.43], [4.77, 6.44, -5.81], [1.6, 10.1, -10.39], [3.17, 9.19, -7.78], [1.61, 10.13, -8.45], [3.18, 9.19, -5.82], [0.01, 12.89, -10.39], [1.6, 11.96, -7.78], [0.02, 12.89, -8.43], [1.6, 11.99, -5.84], [0.01, 12.9, -5.19], [1.63, 12.04, -2.6], [0.01, 12.91, -3.24], [1.6, 11.98, -0.64], [-1.59, 15.64, -15.58], [-0.01, 14.73, -12.98], [-1.6, 15.65, -13.62], [-0.03, 14.73, -11.02], [-1.61, 15.65, -10.38], [0.0, 14.73, -7.78], [-1.6, 15.65, -8.43], [0.0, 14.73, -5.83], [-1.59, 15.65, -5.19], [0.01, 14.73, -2.6], [-1.59, 15.61, -3.23], [0.01, 14.72, -0.64], [3.16, 12.84, -10.34], [4.79, 11.93, -7.77], [3.22, 12.86, -8.4], [4.8, 11.95, -5.84], [1.55, 15.65, -10.35], [3.21, 14.74, -7.84], [1.58, 15.66, -8.4], [3.19, 14.73, -5.87], [0.0, 18.4, -10.38], [1.59, 17.49, -7.78], [0.0, 18.41, -8.42], [1.6, 17.49, -5.82]]}}, "run_times": ["r²SCAN relaxation of the crystal's own cell in VASP (4 atoms): 282 s on 16 vCPUs (AMD EPYC).", "r²SCAN relaxation in VASP (192 atoms): 1,568 s on 32 vCPUs (AMD EPYC).", "a leg of a r²SCAN trajectory in VASP, 32 runs (192 atoms): 1,540 to 7,869 s each on 32 vCPUs (AMD EPYC, Intel Xeon).", "r²SCAN relaxation after a trajectory, in VASP (192 atoms): 2,199 s on 32 vCPUs (AMD EPYC).", "single points in VASP (r²SCAN, PBEsol, RPBE), 3 runs (192 atoms): 415 to 789 s each on 32 vCPUs (AMD EPYC, Intel Xeon).", "single point in VASP (r²SCAN), 7 runs (192 atoms): 404 to 1,922 s each on 32 vCPUs (AMD EPYC, Intel Xeon).", "single points in VASP (r²SCAN, HSE06), 3 runs (192 atoms): 4,206 to 7,394 s each on 32 vCPUs (AMD EPYC, Intel Xeon).", "r²SCAN single point in VASP, with Bader's charges by critic2 (192 atoms): 369 s on 32 vCPUs (AMD EPYC)."]}